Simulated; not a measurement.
{"formula": "Na3Ca2WO6", "space_group": "C2/m", "property": "band gap", "method": {"name": "HSE06, without phonons or spin–orbit coupling", "program": "dft", "known_error": "In our one test on a magnet of a 4d or 5d metal HSE06's gap was about 2 eV wider than the measured one, and in 44 magnetic insulators of 3d metals it missed by 0.7 eV on average."}, "notes": ["Whether the gap is direct is judged in the zone of the magnetic cell, which is twice as large as the crystal's primitive cell and folds its bands.", "Spin–orbit coupling, which is left out, may change this gap.", "An atomic sphere holds only a third to three quarters of a 4d or 5d ion's spin.", "The remaining notes are on the crystal's structure and ground state.", "The gap in r²SCAN+U may be too narrow, but a U on Mo or W can also open a gap in a crystal that is really a metal.", "The magnetic orders were compared without spin–orbit coupling, which is strong on W, and can change which is lowest.", "r²SCAN+U can choose the wrong magnetic order, or give one to a crystal that really has none.", "A U can give moments to a compound with one d electron that really has none, as it does the metal SrVO₃, and VO₂, whose ions really pair."], "caution": "Some of these results are doubtful; see the notes after them.", "structure": {"cell": {"a": 5.706, "b": 9.881, "c": 5.731, "beta": 109.54}, "sites": [["Na", "2a", 0, 0, 0], ["Na", "4g", 0, 0.3327, 0], ["Ca", "4h", 0, 0.17, 0.5], ["W", "2d", 0, 0.5, 0.5], ["O", "4i", 0.2864, 0, 0.6999], ["O", "8j", 0.2221, 0.3519, 0.7169]], "relaxed_in": "r²SCAN+U (U = 3 eV on W)", "starting_structure": "a calculated one, made by putting other elements into a structure from the Materials Project or the Crystallography Open Database and relaxing it with the learned potential PET-OMat"}, "values": {"band_gap_eV": 1.84, "gap_type": "indirect", "least_direct_gap_eV": 1.88, "band_gap_with_spin_orbit_eV": null, "sizes_of_the_largest_moments_within_atomic_spheres_μB": {"W": 0.42}}, "ground_state": {"method": "r²SCAN+U", "program": "dft", "energy_above_hull_meV_per_atom": 30, "band_gap_eV": 1.87, "band_gap_with_spin_orbit_eV": 1.83, "magnetic_order": "antiferromagnetic"}, "notes_on_the_results": {"notes": ["HSE06 can hold up moments and open a false gap in a compound of a 4d or 5d metal that is really a metal, as many ruthenates and molybdates are.", "HSE06 with spin–orbit coupling isn't set up here for magnets. The change that the coupling makes in r²SCAN+U would leave a gap of 1.80 eV, but what it does to this partly filled shell there needn't hold in HSE06.", "The remaining notes are on the crystal's structure and ground state.", "The lowest calculated mixture of competing phases rests on the fitted energy of W, with which that metal's compounds are usually off by 0.1 eV for each of its atoms, and seldom by over 0.3. Alloys and other metal-rich compounds of W are left out in r²SCAN+U, and one of them might lower the mixture."]}, "run_times": {"this_property": ["HSE06 single point with band energies, 2 runs (24 atoms, 30 k-points, bands at 6 k-points, spin-polarised): 46 to 60 s each on 16 vCPUs (AMD EPYC).", "PBEsol+U single point, 2 runs (24 atoms, 12 k-points, spin-polarised): 8 to 9 s each on 4 vCPUs (AMD EPYC).", "PBEsol+U search for the lowest filling of the orbitals (24 atoms, 12 k-points, spin-polarised, light settings): 45 s on 4 vCPUs (AMD EPYC).", "Together these used 32 vCPU-minutes."]}}